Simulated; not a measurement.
{"material": "amorphous SiO₂/largely crystalline HfO₂ with an oxide layer of 50% In and 50% Zr", "family": "dipole layers between amorphous silica and largely crystalline hafnia", "design": {"dopant": "Zr", "codopant": "In", "share": 50}, "added_cations_1e14_per_cm2": {"In": 3.63, "Zr": 3.63}, "method": "Learned potentials made this structure. NEP89 quenched the two films, and PET-MAD relaxed them, and then, with every mass set to 25 u, melted the middle of the stack at 5000 K, held it at 3200 K for 4.5 ps, cooled it to 1400 K in 9 ps and then to 100 K, and relaxed it. r²SCAN at 500 eV (PAW, Γ point, dipole correction) then relaxed it for up to 12 steps, towards 0.12 eV/Å. Atoms tagged 0 stayed where the potentials put them, and those tagged 2 moved as one body. The undoped stacks' and crystalline oxides' values were calculated beforehand in the DFT code, with the same PAW files. A threshold shift is the vacuum step of a blank, which is the same stack with a layer of HfO₂, less this stack's.", "check_against_measurements": "This method missed its check: for six elements, differences between mean shifts were 0.32 V off, where 0.25 was allowed and predicting no change gives 0.44. That supports a large change's direction, and not its size. The other quantities are unchecked. No measured shift was compared for In. No measured shift was compared for Zr.", "limits": "There is no silicon channel, gate metal or fixed charge, and the layer was put at the interface by hand. The potentials have no explicit long-range electrostatics. PET-MAD's energies favour large dipoles more than r²SCAN's do, so it probably exaggerates differences between layers. The slab's free faces can set its gap. The melt's height is fixed by an assumed volume for each oxide, which the added thickness mostly repeats.", "note": "This is one small glass. Its step scatters from glass to glass by 0.6 to 1.2 V, depending on the layer, so only the mean of many is a prediction. A state's shares are as the DFT code divides it among the atoms, and another division would give other shares.", "zero_of_the_shifts": "The blank only adds HfO₂ to HfO₂, which should shift nothing, yet its vacuum step lies 0.26 ± 0.05 V from that of the stack with no layer, for an unknown cause. So the zero of these shifts is unsure by about that much, and those from the blank were mostly more negative than the measured ones. This layer's mean shift is negative from the blank and positive from the stack with no layer, so the calculation doesn't show which way it moves a threshold.", "threshold_shift_of_all_cells_V": {"mean": -0.121, "standard_error": 0.066, "cells": 128, "mean_from_the_stack_with_no_layer": 0.144}, "r2SCAN": {"vacuum_step_hafnia_less_silica_eV": -0.502, "slab_gap_eV": 2.98, "highest_filled_state_shares": {"Si": 0.0, "O": 0.95, "Hf": 0.05, "In": 0.0, "Zr": 0.0}, "lowest_empty_state_shares": {"Si": 0.02, "O": 0.56, "Hf": 0.1, "In": 0.31, "Zr": 0.02}, "threshold_shift_V": -1.519, "largest_force_left_eV_per_angstrom": 0.092, "dopants": {"In": {"effective_coordination_number": 4.4, "oxygen_bond_angstrom": 2.106, "share_of_its_oxygens_on_Si": 0.24, "share_of_its_oxygens_on_Hf": 0.88}, "Zr": {"effective_coordination_number": 5.02, "oxygen_bond_angstrom": 2.062, "share_of_its_oxygens_on_Si": 0.37, "share_of_its_oxygens_on_Hf": 0.63}}, "Si_O_Si_bridges": 42, "oxygens_on_one_Si": 12, "O_O_bonds": 0}, "structure_from_the_learned_potentials": {"cell_angstrom": [10.5, 10.5, 29.0], "elements": "Si O O Si O O Si O O O O O O O O O O O Si Si O Si O O O O Si Si O O Si O O Si Si O Si O Si Si O O O O Si Si O O O O O O O Si Si O O O Si Si Si O O Si O O O Si O O O Si O Hf Hf O Hf O O O Hf O O Hf O O O O O O Hf Hf Hf O O O O Hf O Hf Hf O O Hf Hf O O Hf O Hf Hf O Hf O Hf O Hf O O O O O Hf O O Hf O O O Hf O O O O O O O O O O O Hf O Hf O O O In Zr O O O Zr O O Zr In O O O O O O In In Zr", "tags": "1101100101110010011011110110010001000101000001111001001000110110100010101112221221122122211212112222111212211222211211112211221211212112212211121111111111111111111111", "positions_angstrom": [[3.964, 9.607, 11.434], [3.339, 6.542, 9.864], [6.627, 9.704, 5.377], [9.328, 1.76, 11.781], [8.934, 6.289, 11.628], [6.718, 4.893, 7.57], [4.509, 2.993, 8.284], [5.904, 2.903, 9.089], [7.6, 8.615, 7.668], [0.326, 1.123, 12.44], [3.479, 2.855, 13.482], [6.88, 10.08, 9.863], [5.556, 5.339, 5.233], [1.045, 4.351, 5.894], [4.073, 9.768, 9.837], [8.348, 3.036, 8.234], [1.243, 9.675, 5.508], [7.424, 4.794, 10.123], [2.317, 7.112, 10.999], [0.204, 8.68, 6.284], [6.495, 5.362, 14.69], [6.632, 0.363, 11.257], [4.404, 0.448, 14.965], [1.075, 7.717, 10.137], [4.457, 6.346, 7.353], [8.139, 0.649, 11.903], [5.621, 6.283, 13.613], [7.862, 9.688, 6.453], [9.864, 2.401, 6.197], [0.324, 4.348, 10.578], [4.021, 10.445, 8.393], [7.293, 3.114, 5.785], [2.915, 6.08, 5.26], [0.577, 2.982, 9.815], [3.371, 5.82, 8.416], [4.822, 3.277, 6.704], [7.117, 3.914, 8.814], [9.207, 8.967, 9.861], [1.555, 5.878, 6.15], [7.469, 6.182, 10.985], [3.652, 4.265, 8.833], [3.831, 10.454, 5.273], [1.917, 5.953, 7.731], [3.85, 1.557, 8.483], [6.113, 4.17, 6.232], [1.55, 0.806, 11.288], [6.346, 6.17, 12.165], [7.133, 9.872, 16.011], [5.81, 1.71, 11.474], [1.891, 1.73, 6.126], [5.171, 9.845, 7.412], [1.835, 2.191, 10.532], [8.015, 0.734, 6.942], [0.844, 2.901, 6.63], [8.004, 8.911, 17.039], [9.223, 9.119, 5.775], [2.683, 10.059, 7.558], [0.941, 3.118, 8.244], [0.28, 8.95, 9.503], [7.697, 8.762, 9.303], [2.395, 0.167, 6.071], [1.63, 6.202, 12.134], [5.462, 9.878, 12.102], [8.362, 2.306, 6.763], [0.998, 10.223, 10.24], [4.749, 7.971, 5.354], [0.517, 7.113, 5.892], [4.431, 6.442, 5.739], [7.109, 7.425, 9.991], [0.293, 8.938, 7.891], [9.786, 2.007, 10.243], [5.069, 9.499, 5.812], [1.853, 0.467, 18.276], [5.92, 2.177, 19.512], [0.948, 9.195, 16.132], [3.738, 9.031, 21.947], [4.856, 7.282, 22.236], [6.221, 0.28, 23.708], [5.294, 4.96, 17.795], [3.737, 5.536, 21.948], [4.853, 0.281, 22.234], [4.152, 5.642, 13.58], [0.014, 0.124, 20.102], [7.519, 9.025, 23.337], [3.738, 2.034, 21.946], [9.317, 5.274, 14.214], [8.989, 5.528, 21.948], [6.265, 2.026, 21.75], [8.663, 0.275, 23.759], [5.215, 0.343, 20.101], [2.956, 4.44, 14.579], [2.271, 9.03, 23.341], [6.105, 5.403, 19.714], [3.414, 3.783, 23.76], [1.158, 8.048, 17.766], [0.331, 7.754, 15.056], [8.663, 3.774, 23.758], [4.853, 3.784, 22.234], [8.668, 7.277, 23.765], [7.516, 2.025, 23.334], [8.004, 3.717, 14.472], [2.99, 8.799, 16.029], [3.252, 8.223, 11.786], [2.268, 2.032, 23.336], [6.638, 5.951, 16.686], [0.972, 3.782, 23.71], [8.99, 9.025, 21.947], [5.373, 9.073, 19.194], [7.968, 4.294, 16.446], [10.107, 7.277, 22.239], [10.103, 3.777, 22.235], [1.019, 9.02, 21.757], [7.518, 5.526, 23.337], [3.228, 8.632, 19.175], [1.234, 9.03, 19.626], [3.42, 7.284, 23.767], [0.704, 1.936, 19.42], [7.281, 8.993, 18.475], [4.416, 2.232, 18.07], [5.284, 7.222, 20.068], [6.267, 9.023, 21.753], [6.226, 7.277, 23.71], [3.144, 7.306, 17.541], [2.044, 3.329, 19.077], [6.222, 3.78, 23.708], [2.268, 5.532, 23.34], [0.139, 7.392, 20.102], [1.015, 2.025, 21.752], [7.319, 2.057, 18.067], [3.423, 4.084, 17.887], [6.266, 5.527, 21.752], [7.623, 5.82, 18.481], [1.016, 5.526, 21.754], [10.105, 3.75, 20.047], [9.923, 2.23, 17.924], [3.414, 0.283, 23.758], [8.988, 2.024, 21.944], [4.797, 3.83, 20.085], [0.977, 7.276, 23.715], [0.972, 0.282, 23.709], [8.121, 7.41, 16.407], [8.691, 3.87, 18.424], [9.186, 2.12, 15.078], [10.104, 0.276, 22.235], [5.59, 7.76, 14.292], [2.768, 5.84, 18.867], [9.092, 3.144, 12.606], [0.853, 5.472, 19.554], [5.128, 9.187, 15.646], [2.951, 0.306, 12.004], [6.41, 2.57, 14.2], [5.212, 7.568, 17.134], [3.306, 0.979, 16.899], [7.328, 3.723, 19.905], [10.253, 5.18, 17.724], [10.412, 5.178, 12.358], [9.915, 6.195, 15.992], [9.475, 9.688, 16.968], [1.103, 4.057, 13.935], [4.78, 10.151, 17.495], [2.999, 5.584, 16.313], [2.892, 2.994, 16.163], [1.462, 0.583, 15.501], [8.533, 1.104, 16.746], [0.687, 2.11, 14.458], [4.937, 1.651, 13.352]]}, "structure_after_r2SCAN": {"cell_angstrom": [10.5, 10.5, 29.0], "elements": "Si O O Si O O Si O O O O O O O O O O O Si Si O Si O O O O Si Si O O Si O O Si Si O Si O Si Si O O O O Si Si O O O O O O O Si Si O O O Si Si Si O O Si O O O Si O O O Si O Hf Hf O Hf O O O Hf O O Hf O O O O O O Hf Hf Hf O O O O Hf O Hf Hf O O Hf Hf O O Hf O Hf Hf O Hf O Hf O Hf O O O O O Hf O O Hf O O O Hf O O O O O O O O O O O Hf O Hf O O O In Zr O O O Zr O O Zr In O O O O O O In In Zr", "tags": "1101100101110010011011110110010001000101000001111001001000110110100010101112221221122122211212112222111212211222211211112211221211212112212211121111111111111111111111", "positions_angstrom": [[3.977, 9.565, 11.406], [3.358, 6.552, 9.853], [6.627, 9.704, 5.377], [9.357, 1.693, 11.722], [9.001, 6.339, 11.535], [6.718, 4.893, 7.57], [4.509, 2.993, 8.284], [5.899, 2.917, 9.09], [7.6, 8.615, 7.668], [0.34, 1.082, 12.39], [3.416, 2.749, 13.265], [6.887, 10.043, 9.821], [5.556, 5.339, 5.233], [1.045, 4.351, 5.894], [4.081, 9.728, 9.814], [8.348, 3.036, 8.234], [1.243, 9.675, 5.508], [7.519, 4.764, 10.093], [2.333, 7.08, 10.999], [0.204, 8.68, 6.284], [6.512, 5.201, 14.51], [6.662, 0.316, 11.214], [4.465, 0.311, 14.785], [1.077, 7.689, 10.156], [4.457, 6.346, 7.353], [8.164, 0.586, 11.862], [5.657, 6.143, 13.455], [7.862, 9.688, 6.453], [9.864, 2.401, 6.197], [0.322, 4.323, 10.53], [4.021, 10.445, 8.393], [7.293, 3.114, 5.785], [2.915, 6.08, 5.26], [0.583, 2.946, 9.801], [3.371, 5.82, 8.416], [4.822, 3.277, 6.704], [7.117, 3.914, 8.814], [9.222, 8.946, 9.86], [1.555, 5.878, 6.15], [7.54, 6.168, 10.91], [3.652, 4.265, 8.833], [3.831, 10.454, 5.273], [1.917, 5.953, 7.731], [3.85, 1.557, 8.483], [6.113, 4.17, 6.232], [1.565, 0.78, 11.256], [6.394, 6.077, 12.031], [7.269, 9.663, 15.769], [5.828, 1.658, 11.366], [1.891, 1.73, 6.126], [5.171, 9.845, 7.412], [1.852, 2.168, 10.508], [8.015, 0.734, 6.942], [0.844, 2.901, 6.63], [8.147, 8.706, 16.801], [9.223, 9.119, 5.775], [2.683, 10.059, 7.558], [0.941, 3.118, 8.244], [0.294, 8.923, 9.504], [7.72, 8.738, 9.288], [2.395, 0.167, 6.071], [1.685, 6.126, 12.116], [5.477, 9.85, 12.067], [8.362, 2.306, 6.763], [1.032, 10.2, 10.197], [4.749, 7.971, 5.354], [0.517, 7.113, 5.892], [4.431, 6.442, 5.739], [7.127, 7.388, 9.922], [0.293, 8.938, 7.891], [9.812, 1.936, 10.182], [5.069, 9.499, 5.812], [1.964, 0.23, 18.038], [6.021, 1.936, 19.239], [1.083, 8.975, 15.839], [3.852, 8.783, 21.667], [4.97, 7.035, 21.955], [6.335, 0.032, 23.428], [5.371, 4.806, 17.54], [3.851, 5.288, 21.667], [4.967, 0.034, 21.953], [4.189, 5.519, 13.352], [0.1, -0.119, 19.82], [7.633, 8.777, 23.056], [3.852, 1.786, 21.665], [9.265, 5.187, 14.064], [9.103, 5.281, 21.667], [6.379, 1.778, 21.469], [8.777, 0.028, 23.478], [5.306, 0.115, 19.828], [2.96, 4.357, 14.346], [2.384, 8.782, 23.06], [6.207, 5.164, 19.455], [3.528, 3.536, 23.479], [1.27, 7.812, 17.473], [0.459, 7.551, 14.736], [8.777, 3.526, 23.477], [4.967, 3.536, 21.953], [8.782, 7.03, 23.484], [7.63, 1.777, 23.054], [8.021, 3.56, 14.291], [3.112, 8.603, 15.784], [3.257, 8.196, 11.789], [2.382, 1.784, 23.055], [6.754, 5.781, 16.485], [1.086, 3.534, 23.429], [9.104, 8.777, 21.666], [5.503, 8.837, 18.953], [8.007, 4.069, 16.247], [10.221, 7.029, 21.959], [10.217, 3.529, 21.954], [1.133, 8.773, 21.476], [7.632, 5.278, 23.056], [3.328, 8.415, 18.928], [1.324, 8.798, 19.357], [3.534, 7.036, 23.486], [0.806, 1.689, 19.149], [7.415, 8.799, 18.231], [4.549, 2.06, 17.751], [5.38, 6.982, 19.79], [6.38, 8.776, 21.472], [6.34, 7.03, 23.429], [3.263, 7.11, 17.318], [2.149, 3.076, 18.784], [6.336, 3.532, 23.427], [2.382, 5.284, 23.059], [0.24, 7.15, 19.809], [1.129, 1.778, 21.471], [7.437, 1.807, 17.824], [3.519, 3.882, 17.628], [6.38, 5.279, 21.471], [7.742, 5.606, 18.261], [1.13, 5.278, 21.473], [10.212, 3.503, 19.766], [10.042, 1.992, 17.631], [3.528, 0.035, 23.478], [9.102, 1.777, 21.663], [4.899, 3.586, 19.804], [1.09, 7.029, 23.434], [1.086, 0.034, 23.429], [8.258, 7.208, 16.18], [8.787, 3.619, 18.168], [9.249, 1.964, 14.841], [10.218, 0.028, 21.954], [5.644, 7.623, 14.094], [2.878, 5.621, 18.626], [9.064, 3.107, 12.45], [0.956, 5.235, 19.283], [5.232, 9.044, 15.439], [2.97, 0.27, 11.959], [6.384, 2.462, 14.08], [5.337, 7.412, 16.913], [3.395, 0.787, 16.68], [7.423, 3.48, 19.634], [10.369, 4.923, 17.449], [10.41, 5.162, 12.297], [10.07, 6.04, 15.79], [9.621, 9.467, 16.715], [1.06, 4.009, 13.854], [4.875, 9.961, 17.272], [3.084, 5.415, 16.083], [2.891, 2.82, 15.901], [1.558, 0.385, 15.282], [8.628, 0.876, 16.474], [0.81, 2.051, 14.47], [4.906, 1.573, 13.214]]}, "run_times": ["melt and quench of 2 cells with the learned potential PET-MAD, 64 runs (166 atoms): 2,356 to 4,833 s each on 4 vCPUs (AMD EPYC, Intel Xeon).", "r²SCAN relaxation, 128 runs (166 atoms): 92 to 1,070 s each on 16 vCPUs (AMD EPYC, Intel Xeon).", "HSE06 single point, 4 runs (166 atoms): 469 to 972 s each on 16 vCPUs (AMD EPYC, Intel Xeon)."]}